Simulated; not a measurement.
{"formula": "Ni3V2S8", "space_group": "Pbam", "property": "band gap", "method": {"name": "HSE06, without phonons or spin–orbit coupling, but for the values that name the coupling", "program": "dft", "known_error": "In our tests on eight compounds of Cr, Fe, Co or Ni without moments, HSE06's gap was always wider than the measured one, by 0.5 to 2.3 eV, about as much as it lay above plain r²SCAN's."}, "notes": ["Coordinates of k are in the reciprocal axes of the conventional cell."], "structure": {"cell": {"a": 10.017, "b": 13.882, "c": 3.246}, "sites": [["Ni", "2a", 0, 0, 0], ["Ni", "4g", 0.1407, 0.269, 0], ["V", "4h", 0.1927, 0.8737, 0.5], ["S", "4g", 0.0242, 0.8441, 0], ["S", "4g", 0.2169, 0.9958, 0], ["S", "4h", 0.0769, 0.3664, 0.5], ["S", "4h", 0.2334, 0.711, 0.5]], "relaxed_in": "r²SCAN", "starting_structure": "a guess, made by putting other elements into another crystal's structure, and relaxing or resizing it with learned potentials"}, "values": {"band_gap_eV": 0.83, "gap_type": "indirect", "valence_top_at": "zone-boundary point k = (0.5, 0, 0)", "conduction_bottom_at": "zone-boundary point k = (0, 0, 0.5)", "least_direct_gap_eV": 0.92, "least_direct_gap_at": "Γ", "band_gap_with_spin_orbit_eV": 0.83}, "ground_state": {"method": "r²SCAN", "program": "dft", "energy_above_hull_meV_per_atom": 0, "band_gap_eV": 0.32, "magnetic_order": "none"}, "notes_on_the_results": {"notes": ["Spin–orbit coupling doesn't change the gap in r²SCAN on this structure, and so is taken not to change HSE06's."]}, "run_times": {"this_property": ["HSE06 single point with band energies (26 atoms, 42 k-points, bands at 10 k-points): 55 s on 32 vCPUs (AMD EPYC).", "HSE06 single point (26 atoms, 42 k-points): 3.7 min on 32 vCPUs (AMD EPYC).", "r²SCAN+SOC single point with band energies (26 atoms, 42 k-points, with a search for the band edges over many further k-points): 49 s on 16 vCPUs (AMD EPYC).", "Together these used 2.7 vCPU-hours.", "Of these, the runs added for a study of the band edges with spin–orbit coupling (methods run: r²SCAN+SOC) used 13 vCPU-minutes.", "A calculation may also rest on runs that weren't added for it."]}}